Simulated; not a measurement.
{"formula": "Lu2TiO5", "space_group": "Cmcm", "property": "band gap under pressure", "method": {"name": "r²SCAN, from cells of slightly less and more volume with the shape and atoms relaxed, at 0 K", "program": "dft", "known_error": "In our tests of r²SCAN on nine mostly stiff crystals without moments, the gap's dE/d ln V was on average 1.0 eV from the measured one and its dE/dP 7 meV per GPa, though a soft crystal's error per GPa can be many times that."}, "notes": ["The remaining notes are on the crystal's structure and ground state.", "In a wide-gap oxide of Ti, V, Nb, Ta, Mo or W, the gap in r²SCAN is typically 0 to 15% below the measured edge of absorption, by our tests."], "caution": "Some of these results are doubtful; see the notes after them.", "values": {"gap_slope_with_pressure_meV_per_GPa": 4.2, "gap_slope_with_log_volume_eV": -0.66, "least_direct_gap_slope_with_log_volume_eV": -1.52, "hydrostatic_bulk_modulus_GPa": 160}, "structure": {"cell": {"a": 4.001, "b": 10.754, "c": 10.31}, "sites": [["Lu", "8f", 0, 0.1428, 0.0691], ["Ti", "4c", 0, 0.8278, 0.25], ["O", "4c", 0, 0.2734, 0.25], ["O", "8f", 0, 0.0501, 0.6226], ["O", "8f", 0, 0.292, 0.5904]], "relaxed_in": "r²SCAN", "starting_structure": "a calculated one from the Materials Project"}, "ground_state": {"method": "r²SCAN", "program": "dft", "energy_above_hull_meV_per_atom": 64, "band_gap_eV": 3.34, "magnetic_order": "none"}, "notes_on_the_results": {"notes": ["With 2% less and more volume (steps of 0.02 in ln V), and the shape and atoms relaxed, the pressure changes by +3.34 and −3.05 GPa, which is a bulk modulus of 160 GPa. Each 1% of volume changes a by 0.36%, b by 0.28% and c by 0.36%.", "The r²SCAN gap changes by +13 meV when squeezed and by −14 meV when stretched, so dE/d ln V is −0.66 eV and dE/dP is 4.2 meV per GPa.", "The least direct gap changes by +30 meV when squeezed and by −31 meV when stretched, so its dE/d ln V is −1.52 eV and its dE/dP is 9.5 meV per GPa.", "Its elastic constants didn't settle whether the structure is mechanically stable, and these results are for it with its symmetry kept.", "A slope of under 1 eV in the volume is within the method's error, so even its sign is unsure.", "The remaining notes are on the crystal's structure and ground state.", "The crystal lies 64 meV per atom above another structure of this formula, one from the Materials Project in space group Pnma."]}, "run_times": {"this_property": ["r²SCAN relaxation in a fixed cell, 6 runs (16 atoms, 180 k-points): from 8 s (1 step) to 22 s (6 steps) on 16 vCPUs (AMD EPYC), summing to 96 s.", "r²SCAN single point with band energies, 3 runs (16 atoms, 48 k-points, bands at 33 k-points): 15 to 19 s each on 4 vCPUs (AMD EPYC), summing to 51 s.", "Together these used 29 vCPU-minutes."]}}